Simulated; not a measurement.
{"formula": "Ba4Nb2O9", "space_group": "P-3m1", "property": "Seebeck coefficient against doping and temperature", "of": {"carriers": "holes"}, "method": {"name": "Boltzmann equation at a constant relaxation time, on r²SCAN's bands with spin–orbit coupling", "program": "The DFT code and BoltzTraP2 26.3.1", "known_error": "In our only tests with gaps over 1 eV in r²SCAN, on three oxides and TiCoSb, whose gaps reach 2.2 eV, it fell short of all 14 measured coefficients, typically by a third. Our checks add no k-points between the lines that a note describes, so a value can occasionally be off by several times what they show, above all where many bands cross near an edge, as in a supercell."}, "notes": ["Each mass is that of one parabolic band with as many holes and the same conductivity or Seebeck coefficient.", "The values without an axis are for grains of all orientations side by side.", "While one sign of carrier conducts, the coefficient depends on how the relaxation time changes with energy, and not on its length. The second set of values has scattering in proportion to the density of states, which in doped crystals missed measurements by more, nearly always falling short, and sometimes had the wrong sign.", "Doping only moves the Fermi level in the static crystal's bands, which is crude at 10²¹ per cm³. Phonon drag and polarons are left out, and whether the crystal can be so doped or so heated isn't calculated.", "The remaining notes are on the crystal's structure and ground state.", "In a wide-gap oxide of Ti, V, Nb, Ta, Mo or W, the gap in r²SCAN is typically 0 to 15% below the measured edge of absorption, by our tests."], "caution": "Some of these results are doubtful; see the notes after them.", "structure": {"cell": {"a": 5.941, "c": 8.32}, "sites": [["Ba", "1a", 0, 0, 0], ["Ba", "1b", 0, 0, 0.5], ["Ba", "2d", "1/3", "2/3", 0.2539], ["Nb", "2d", "1/3", "2/3", 0.8375], ["O", "3e", 0.5, 0, 0], ["O", "6i", 0.1747, 0.8253, 0.7251]], "relaxed_in": "r²SCAN", "starting_structure": "a calculated one from the Materials Project"}, "values": {"net_doping_per_cm3": [1e+18, 1e+19, 1e+20, 1e+21], "seebeck_coefficient_microvolt_per_K": {"300 K": [692, 494, 302, 153], "600 K": [805, 607, 410, 220], "900 K": [848, 650, 452, 256]}, "seebeck_coefficient_with_scattering_by_density_of_states_microvolt_per_K": {"300 K": [608, 410, 215, 60], "600 K": [729, 531, 335, 161], "900 K": [796, 598, 400, 213]}, "seebeck_coefficient_by_axis_microvolt_per_K": {"a": {"300 K": [687, 490, 298, 151], "600 K": [805, 606, 409, 221], "900 K": [848, 650, 452, 256]}, "c": {"300 K": [781, 583, 387, 177], "600 K": [808, 610, 411, 206], "900 K": [844, 646, 447, 249]}}, "conductivity_over_relaxation_time_1e18_per_ohm_m_s": {"300 K": [0.0085, 0.084, 0.82, 6.8], "600 K": [0.0062, 0.062, 0.62, 5.8], "900 K": [0.0053, 0.053, 0.53, 5.1]}, "conductivity_over_relaxation_time_by_axis_1e18_per_ohm_m_s": {"a": {"300 K": [0.012, 0.12, 1.2, 9.5], "600 K": [0.0088, 0.088, 0.87, 8.1], "900 K": [0.0074, 0.074, 0.74, 7.1]}, "c": {"300 K": [0.0011, 0.011, 0.12, 1.5], "600 K": [0.0012, 0.012, 0.12, 1.2], "900 K": [0.00098, 0.0098, 0.097, 0.93]}}, "fermi_level_below_the_valence_band_top_eV": {"300 K": [-0.14, -0.08, -0.02, 0.06], "600 K": [-0.35, -0.23, -0.11, 0.02], "900 K": [-0.59, -0.41, -0.23, -0.04]}, "conductivity_mass_in_electron_masses": {"300 K": [3.3, 3.3, 3.4, 4.1], "600 K": [4.5, 4.5, 4.6, 4.9], "900 K": [5.3, 5.3, 5.4, 5.6]}, "seebeck_mass_in_electron_masses": {"300 K": [4.6, 4.7, 4.8, 6.3], "600 K": [5.6, 5.6, 5.6, 5.7], "900 K": [5.2, 5.2, 5.2, 5.1]}, "highest_power_factor_over_relaxation_time_1e10_W_per_m_K2_s": {"300 K": 16, "600 K": 28, "900 K": 33}, "doping_at_that_power_factor_per_cm3": {"300 K": 1e+21, "600 K": 1e+21, "900 K": 1e+21}, "seebeck_coefficient_at_that_power_factor_microvolt_per_K": {"300 K": 153, "600 K": 220, "900 K": 256}, "gap_of_these_bands_eV": 3.49}, "ground_state": {"method": "r²SCAN", "program": "dft", "energy_above_hull_meV_per_atom": 26, "magnetic_order": "none"}, "notes_on_the_results": {"notes": ["The bands have a gap of 3.49 eV, against a gap of 3.49 eV without spin–orbit coupling.", "Within 0.3 eV of their top, the valence bands have maxima at A (one valley), at Γ (one valley, 0.09 eV lower), at Γ (one valley, 0.14 eV lower) and at A (one valley, 0.28 eV lower). Valleys with a barrier of under 15 meV between them count as one. Where two bands cross, the interpolation can make the crossing look like a valley.", "The sums count the calculated bands' states within 1.2 eV of the band edges, with BoltzTraP2's limit on the Fermi function's argument (fd._FD_XMAX) set to 60. For the second set, our script finds the mean squared velocity at each energy in bins of 0.005 meV, on up to eight randomly shifted k-meshes.", "BoltzTraP2 interpolated the bands from 330 k-points that symmetry leaves distinct, and misses further points near the edges by about 1 meV. The crystal's lattice planes lie up to 8.3 Å apart, so each k-point near a band edge was put on a line of 20 across the zone, at right angles to those planes. As a check, the sums were repeated with lines of half as many, and with a Fourier series that is smoother from one line to the next, each time with other random shifts. That changes the given tables of Seebeck coefficients and conductivities by 1% or less, with a coefficient's size taken as at least 86 μV/K and at most 500.", "The highest power factor is sought among the dopings of 10¹⁷ to 10²¹ per cm³ that give the coefficient the carriers' own sign, and leave the Fermi level within 0.5 eV of the gap. At 300, 600 and 900 K it is still rising at one of those limits.", "The remaining notes are on the crystal's structure and ground state.", "The crystal lies 26 meV per atom above another structure of this formula, one from the Materials Project in space group P6_3/m."]}, "run_times": {"this_property": ["r²SCAN+SOC single point with band energies, 2 runs (15 atoms, 36 k-points): 12 s (bands at 31 k-points) and 40 s (bands at 133 k-points) on 16 vCPUs (AMD EPYC).", "r²SCAN+SOC single point with band energies (15 atoms, 36 k-points, bands at 208 k-points): 2.4 min on 16 vCPUs (Intel Xeon).", "BoltzTraP2, band interpolation and Boltzmann transport, 3 runs (15 atoms, 17 bands): from 25 s (330 irreducible k-points) to 28 s (170 irreducible k-points) on 4 vCPUs (AMD EPYC), summing to 81 s.", "BoltzTraP2, band interpolation and search for valleys (15 atoms, 17 bands, 128 irreducible k-points): 2 s on 4 vCPUs (Intel Xeon).", "Together these used 57 vCPU-minutes."]}}